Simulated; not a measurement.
{"material": "amorphous Si₆₁Al₃₉ oxynitride with 31% N", "family": "silicate glasses and oxynitrides", "design": {"base": "Si", "second": "Al", "second_percent": 39, "third": null, "third_percent": 0, "fourth": null, "fourth_percent": 0, "nitrogen": 31}, "nominal_atomic_percent": {"Al": 15.22, "N": 18.9, "O": 42.08, "Si": 23.8}, "method": "One cell of this glass, which learned potentials quenched from the melt and DFT then relaxed. One cell's values scatter about the glass's. Springs kept the hot anions from pairing. So fast a quench leaves more disorder than a real glass has, and the composition may really crystallise or unmix. VASP then calculated the cells in r²SCAN+rVV10 at one k-point, without spin. A cell counts as relaxed if no force is over 0.15 eV/Å. A learned potential proposes how the ions follow a strain or a field, and directions in which it slides are pinned. That can leave one cell's modulus a fifth too high. The moduli are Voigt's averages, an upper bound. Neighbours are counted within 1.32 times the cation's usual distance to its three nearest anions, and their means are over the cations. The mean bond length averages each kind of bond's median. The formation energy is from the elements' crystals and molecules, whose runs had their own cutoff and k-meshes, with no correction. The electrons' responses are plain r²SCAN's. The spectrum is of independent electrons on a finer mesh, with the empty bands raised by HSE06's shift. Tauc's line is fitted where α is 30,000 to 200,000 per cm, and no gap is given where it ends well below the cells' lowest transitions. The index is at 633 nm, from ε∞ in a finite field, with that spectrum's dispersion.", "check_against_measurements": {"summary": "Against measurements on dense films and bulk glasses of oxides and oxynitrides, this method's mean error, and its root-mean-square error in a change, were: density 1% low and 5% (45 cases); Young's modulus 18% low and 21% (29 cases); index 1% high and 3% (34 cases); dielectric constant κ 3% low and 37% (76 cases); Tauc gap 13% low and 23% (31 cases, and 1 with no value). Over amorphous materials of all sorts, they were 1% high and 2% for 50 bond lengths, and 1% high and 13% for 53 coordination numbers. No formation energy or thermal conductivity was compared.", "properties": {"density": {"bar": "met", "least_change_taken_as_resolved": "12%"}, "Young's modulus": {"bar": "missed, with an error in a change of 21% (23% among films), against a bar of 11% and 64% for predicting no change", "least_change_taken_as_resolved": "26%"}, "refractive index": {"bar": "missed, with an error in a change of 4.1% among films, against a bar of 3.5% and 19% for predicting no change", "least_change_taken_as_resolved": "7%"}, "dielectric constant κ": {"bar": "missed, with an error in a change of 37% (45% among films), against a bar of 15% and 90% for predicting no change", "least_change_taken_as_resolved": "57%"}, "Tauc gap": {"bar": "missed, with an error in a change of 23%, against a bar of 9% and 39% for predicting no change", "least_change_taken_as_resolved": "26%"}, "mean bond length": {"bar": "missed, with an error in a change of 2.7% among films, against a bar of 2% and 22% for predicting no change", "least_change_taken_as_resolved": "4%"}, "mean coordination number": {"bar": "missed, with an error in a change of 13% (15% among films), against a bar of 10% and 69% for predicting no change", "least_change_taken_as_resolved": "17%"}}}, "atoms_in_the_cell": {"Al": 16, "N": 18, "O": 41, "Si": 22}, "density_g_per_cm3": 2.755, "youngs_modulus_gpa": 131.2, "mean_coordination": 4.079, "mean_bond_length_angstrom": 1.727, "formation_energy_ev_per_atom": -2.38, "bulk_modulus_gpa": 83.899, "shear_modulus_gpa": 52.93, "failures": [], "structure_from_the_learned_potential": {"cubic_cell_side_angstrom": 10.594, "positions_angstrom": {"Al": [[8.543, 9.131, 1.568], [5.816, 3.619, 5.29], [7.838, 1.989, 5.964], [0.059, 5.494, 9.055], [10.199, 10.353, 10.085], [3.457, 1.846, 1.504], [2.53, 6.247, 1.801], [4.622, 5.877, 9.738], [5.436, 0.521, 10.303], [6.835, 0.646, 3.727], [0.088, 4.903, 3.66], [3.535, 10.514, 4.026], [7.904, 5.383, 5.17], [2.501, 0.483, 9.964], [2.918, 9.58, 6.972], [0.502, 2.542, 0.073]], "N": [[7.446, 8.683, 5.598], [8.643, 5.715, 1.007], [8.95, 4.873, 8.796], [1.201, 10.126, 0.218], [3.093, 1.51, 3.222], [10.164, 8.966, 4.72], [10.177, 8.3, 1.62], [2.295, 10.074, 5.31], [7.67, 3.785, 6.15], [7.375, 6.169, 6.76], [3.705, 6.045, 3.268], [5.328, 10.178, 4.243], [2.28, 2.426, 0.099], [2.543, 0.383, 8.125], [3.128, 5.288, 6.234], [4.017, 4.19, 8.972], [2.635, 2.408, 5.979], [9.5, 6.036, 4.524]], "O": [[7.921, 9.683, 3.137], [6.009, 5.862, 0.164], [1.859, 4.154, 4.006], [0.092, 0.825, 3.955], [6.613, 4.158, 8.651], [7.479, 8.139, 0.668], [10.275, 1.532, 9.455], [4.446, 3.23, 1.042], [1.17, 5.714, 7.818], [8.264, 0.532, 5.024], [8.8, 0.093, 0.604], [3.883, 0.436, 0.526], [8.257, 1.48, 7.563], [1.897, 3.095, 8.071], [6.432, 2.087, 4.722], [7.204, 8.394, 8.224], [0.706, 5.787, 2.162], [4.883, 3.281, 6.883], [4.807, 7.18, 8.666], [0.21, 1.332, 6.879], [9.882, 3.367, 3.768], [1.222, 6.89, 5.405], [6.228, 5.158, 4.372], [3.121, 5.373, 0.34], [0.235, 6.72, 10.242], [2.349, 7.847, 1.265], [2.551, 7.945, 7.37], [5.339, 9.642, 9.47], [4.169, 3.706, 4.41], [4.967, 9.156, 6.86], [10.529, 4.173, 10.476], [5.161, 7.518, 4.811], [10.505, 1.997, 1.592], [9.586, 7.595, 6.856], [6.403, 6.815, 2.516], [9.682, 9.984, 8.469], [8.194, 2.924, 0.295], [5.485, 1.778, 9.101], [6.471, 0.955, 1.078], [1.671, 9.616, 2.92], [8.27, 1.621, 2.689]], "Si": [[2.837, 2.656, 4.366], [7.735, 4.761, 7.629], [9.931, 1.94, 3.064], [7.98, 1.5, 1.05], [9.683, 0.926, 7.988], [3.144, 3.763, 7.153], [8.572, 9.55, 4.669], [7.108, 6.62, 1.036], [5.359, 3.213, 8.49], [0.904, 10.013, 4.333], [10.174, 6.656, 1.108], [2.056, 6.555, 6.803], [5.359, 6.415, 3.648], [1.785, 1.627, 7.239], [5.735, 8.939, 5.336], [7.949, 7.714, 6.964], [8.847, 4.384, 10.446], [1.216, 8.976, 1.444], [3.368, 3.747, 10.533], [5.592, 8.542, 8.381], [10.24, 7.334, 5.36], [3.183, 5.079, 4.535]]}}, "structure_relaxed_by_dft": {"cubic_cell_side_angstrom": 10.566, "positions_angstrom": {"Al": [[8.528, 9.107, 1.562], [5.802, 3.606, 5.272], [7.802, 1.976, 5.939], [0.068, 5.471, 9.039], [10.175, 10.312, 10.045], [3.458, 1.841, 1.505], [2.529, 6.233, 1.791], [4.609, 5.855, 9.709], [5.419, 0.499, 10.296], [6.792, 0.644, 3.69], [0.093, 4.896, 3.661], [3.494, 10.445, 3.967], [7.882, 5.365, 5.154], [2.502, 0.483, 9.945], [2.922, 9.572, 6.96], [0.499, 2.53, 0.068]], "N": [[7.425, 8.67, 5.582], [8.623, 5.697, 1.021], [8.927, 4.864, 8.779], [1.198, 10.107, 0.221], [3.072, 1.504, 3.214], [10.141, 8.94, 4.707], [10.166, 8.284, 1.631], [2.294, 10.056, 5.307], [7.652, 3.771, 6.135], [7.353, 6.155, 6.745], [3.7, 6.033, 3.252], [5.301, 10.137, 4.197], [2.281, 2.408, 0.098], [2.535, 0.395, 8.113], [3.135, 5.293, 6.224], [4.002, 4.169, 8.94], [2.624, 2.409, 5.973], [9.468, 6.024, 4.502]], "O": [[7.902, 9.663, 3.118], [5.995, 5.847, 0.161], [1.85, 4.154, 3.998], [0.091, 0.81, 3.933], [6.599, 4.139, 8.636], [7.477, 8.119, 0.644], [10.244, 1.528, 9.421], [4.445, 3.23, 1.045], [1.183, 5.697, 7.808], [8.244, 0.539, 5.004], [8.784, 0.089, 0.598], [3.874, 0.416, 0.551], [8.207, 1.466, 7.545], [1.868, 3.102, 8.054], [6.408, 2.076, 4.693], [7.184, 8.378, 8.209], [0.719, 5.773, 2.163], [4.879, 3.268, 6.859], [4.792, 7.145, 8.622], [0.196, 1.333, 6.847], [9.869, 3.359, 3.774], [1.225, 6.866, 5.388], [6.216, 5.141, 4.351], [3.115, 5.363, 0.329], [0.247, 6.704, 10.22], [2.367, 7.833, 1.257], [2.531, 7.947, 7.368], [5.298, 9.603, 9.448], [4.156, 3.7, 4.409], [4.948, 9.143, 6.837], [10.51, 4.162, 10.455], [5.15, 7.481, 4.821], [10.457, 1.996, 1.581], [9.567, 7.571, 6.841], [6.39, 6.832, 2.508], [9.651, 9.948, 8.432], [8.155, 2.919, 0.288], [5.458, 1.763, 9.102], [6.458, 0.937, 1.099], [1.713, 9.594, 2.924], [8.25, 1.624, 2.687]], "Si": [[2.83, 2.643, 4.362], [7.715, 4.749, 7.61], [9.904, 1.937, 3.063], [7.969, 1.496, 1.05], [9.643, 0.925, 7.956], [3.13, 3.763, 7.143], [8.552, 9.532, 4.654], [7.095, 6.605, 1.034], [5.348, 3.192, 8.466], [0.908, 9.983, 4.335], [10.157, 6.641, 1.114], [2.059, 6.551, 6.795], [5.35, 6.402, 3.635], [1.773, 1.629, 7.225], [5.716, 8.921, 5.305], [7.928, 7.698, 6.946], [8.823, 4.376, 10.423], [1.232, 8.96, 1.441], [3.355, 3.731, 10.503], [5.57, 8.516, 8.349], [10.211, 7.308, 5.34], [3.176, 5.079, 4.525]]}}, "run_times": ["melt and quench on the learned potential PET-MAD-S 1.6 (with VASP's single points, to correct its pressure), 6 runs (97 to 100 atoms): 4,399 to 7,328 s each on 4 vCPUs (AMD EPYC).", "r²SCAN+rVV10 relaxation in VASP, 6 runs (97 to 100 atoms): 188 to 304 s each on 16 vCPUs (AMD EPYC, Intel Xeon).", "r²SCAN response to a field in VASP, 4 runs (100 atoms): 439 to 1,167 s each on 16 vCPUs (AMD EPYC, Intel Xeon).", "r²SCAN+rVV10 force constants in VASP, 4 runs (100 atoms): 307 to 360 s each on 16 vCPUs (AMD EPYC, Intel Xeon).", "r²SCAN+rVV10 elastic constants in VASP, 6 runs (97 to 100 atoms): 430 to 1,053 s each on 16 vCPUs (AMD EPYC, Intel Xeon).", "HSE06 levels in VASP, 4 runs (100 atoms): 121 to 145 s each on 16 vCPUs (AMD EPYC).", "r²SCAN optical spectrum in VASP, 4 runs (100 atoms): 274 to 569 s each on 16 vCPUs (AMD EPYC, Intel Xeon)."]}